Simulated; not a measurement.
{"formula": "K3CdB5O10", "space_group": "P2_1/c", "property": "the band gap in LAK, TASK, mTASK or HLE17, semilocal stand-ins for a hybrid", "method": {"name": "a meta-GGA made for gaps, starting from the crystal as relaxed in r²SCAN", "program": "VASP 6.6.1", "settings": {"functional": "HLE17"}, "run_in": "HLE17", "in_general": "Each meta-GGA is self-consistent on the ground state's structure and magnetic order, without spin–orbit coupling. Against measured gaps, our mean signed errors for s–p semiconductors and for insulators over 4.5 eV were: TASK +0.1 and −0.5 eV, mTASK +0.4 and +0.5, LAK −0.2 and −2.4, HLE17 −0.3 and −1.7, and r²SCAN −0.6 and −2.5. All were low for oxides with empty d shells, and TASK averaged −0.7 in oxides and fluorides. VASP gives the levels, and our own scripts find the band edges. Any check in GPAW calls Libxc through a wrapper of our own for LAK and HLE17, and makes some of its PAW files afresh.", "caveats": ["HLE17's authors scaled its exchange and correlation empirically, partly to match semiconductors' measured band gaps, and this crystal may have been among those used."]}, "structure": {"cell": {"a": 7.563, "b": 18.825, "c": 8.364, "beta": 120.75}, "sites": [["K", "4e", 0.1064, 0.0778, 0.132], ["K", "4e", 0.1334, 0.0636, 0.6959], ["K", "4e", 0.3076, 0.7471, 0.0735], ["Cd", "4e", 0.4113, 0.5891, 0.3638], ["B", "4e", 0.0251, 0.1858, 0.3461], ["B", "4e", 0.2748, 0.2178, -0.0123], ["B", "4e", 0.3558, 0.5718, 0.9839], ["B", "4e", 0.3765, 0.565, 0.7007], ["B", "4e", 0.4003, 0.1544, 0.5513], ["O", "4e", 0.07, 0.2415, 0.8836], ["O", "4e", 0.1619, 0.6667, 0.2866], ["O", "4e", 0.1802, 0.1372, 0.4466], ["O", "4e", 0.2748, 0.5462, 0.0815], ["O", "4e", 0.2811, 0.5457, 0.8017], ["O", "4e", 0.3275, 0.5279, 0.5452], ["O", "4e", 0.3057, 0.1477, 0.0033], ["O", "4e", 0.4298, 0.2319, 0.5656], ["O", "4e", 0.5024, 0.6246, 0.0487], ["O", "4e", 0.5067, 0.6226, 0.7608]], "relaxed_in": "r²SCAN", "starting_structure": "a measured one from the Crystallography Open Database"}, "values": {"band_gap_in_HLE17_in_eV": 5.28, "excess_of_the_least_direct_gap_over_the_band_gap_in_HLE17_in_eV": 0.04}, "notes_on_the_results": {"notes": ["Band gap in HLE17, by VASP, on the structure that r²SCAN gave: 5.28 eV, indirect, from a point near k = (0.35, 0, −0.39) to Γ. The least direct gap is 5.32 eV, at Γ. Here k is in the reciprocal axes of the conventional cell.", "Band gap in r²SCAN itself, by our DFT code in the ground state: 4.50 eV, indirect, from a point near k = (0.33, 0, −0.4) to Γ."]}, "run_times": {"this_calculation": ["VASP, HLE17 ground state and band-edge search (76 atoms, 10 k-points): 2.1 h on 16 vCPUs (AMD EPYC)."]}}